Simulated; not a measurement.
{"material": "amorphous SiO₂/largely crystalline HfO₂ with an oxide layer of 75% Sm and 25% P", "family": "dipole layers between amorphous silica and largely crystalline hafnia", "design": {"dopant": "Sm", "codopant": "P", "share": 25}, "added_cations_1e14_per_cm2": {"P": 1.81, "Sm": 5.44}, "method": "Learned potentials made this structure. NEP89 quenched the two films, and PET-MAD relaxed them, and then, with every mass set to 25 u, melted the middle of the stack at 5000 K, held it at 3200 K for 4.5 ps, cooled it to 1400 K in 9 ps and then to 100 K, and relaxed it. r²SCAN in our DFT code at 500 eV (PAW, Γ point, dipole correction) then relaxed it for up to 12 steps, towards 0.12 eV/Å. Atoms tagged 0 stayed where the potentials put them, and those tagged 2 moved as one body. The undoped stacks' and crystalline oxides' values were calculated beforehand in our DFT code, with the same PAW files. A threshold shift is the vacuum step of a blank, which is the same stack with a layer of HfO₂, less this stack's. The learned potential is poor for open 4f shells, so it melted Y in place of Sm, and only the DFT relaxation tells the two apart. There Sm is trivalent, with its 4f electrons held in the core, so their levels are left out of the gap. In trials with P alone, no chain of bonds joined the silica to the hafnia in 3 of 16 cells. The shift of such a cell is that of two separate faces with the oxide between them, and not of a bonded gate stack.", "check_against_measurements": "This method missed its check: for six elements, differences between mean shifts were 0.32 V off, where 0.25 was allowed and predicting no change gives 0.44. That supports a large change's direction, and not its size. The other quantities are unchecked. No measured shift was compared for P. No measured shift was compared for Sm.", "limits": "There is no silicon channel, gate metal or fixed charge, and the layer was put at the interface by hand. The potentials have no explicit long-range electrostatics. PET-MAD's energies favour large dipoles more than r²SCAN's do, so it probably exaggerates differences between layers. The slab's free faces can set its gap. The melt's height is fixed by an assumed volume for each oxide, which the added thickness mostly repeats.", "note": "This is one small glass. Its step scatters from glass to glass by 0.6 to 1.2 V, depending on the layer, so only the mean of many is a prediction. A state's shares are as our DFT code divides it among the atoms, and another division would give other shares.", "caution": "Some of these results are doubtful; see the notes after them.", "zero_of_the_shifts": "The blank only adds HfO₂ to HfO₂, which should shift nothing, yet its vacuum step lies 0.26 ± 0.05 V from that of the stack with no layer, for an unknown cause. So the zero of these shifts is unsure by about that much, and those from the blank were mostly more negative than the measured ones.", "threshold_shift_of_all_cells_V": {"mean": -0.531, "standard_error": 0.08, "cells": 126, "mean_from_the_stack_with_no_layer": -0.278}, "r2SCAN": {"vacuum_step_hafnia_less_silica_eV": -0.769, "slab_gap_eV": 4.171, "highest_filled_state_shares": {"O": 0.95, "Si": 0.0, "Hf": 0.05, "P": 0.0, "Sm": 0.0}, "lowest_empty_state_shares": {"O": 0.56, "Si": 0.39, "Hf": 0.02, "P": 0.0, "Sm": 0.04}, "threshold_shift_V": -0.583, "largest_force_left_eV_per_angstrom": 0.104, "dopants": {"P": {"effective_coordination_number": 3.89, "oxygen_bond_angstrom": 1.542, "share_of_its_oxygens_on_Si": 0.0, "share_of_its_oxygens_on_Hf": 0.75}, "Sm": {"effective_coordination_number": 4.93, "oxygen_bond_angstrom": 2.305, "share_of_its_oxygens_on_Si": 0.36, "share_of_its_oxygens_on_Hf": 0.45}}, "Si_O_Si_bridges": 44, "oxygens_on_one_Si": 8, "O_O_bonds": 0}, "structure_from_the_learned_potentials": {"cell_angstrom": [10.5, 10.5, 29.0], "elements": "O O O O Si O O Si O Si O Si O O O O O Si Si O O Si Si Si O Si O O O Si O O O Si Si O O O Si O Si O O Si O Si O O Si O O O O O Si O O O O O O Si O Si Si O O O Si O O Si O O Hf O O O O O Hf O Hf Hf O O O Hf Hf O Hf Hf O O Hf Hf O O O O O O O O O Hf O O Hf Hf O O O O O O O Hf O O O Hf Hf Hf O Hf Hf O O O Hf O O O Hf O O O Hf O Hf O Hf O P Sm Sm O O O O O O Sm O O O O O Sm P Sm O Sm O O", "tags": "1110101011001110101010100111111101010000011100000000000110011100111100011122121222121121222221111111221212212122121121211121112222122112211121221111111111111111111111", "positions_angstrom": [[3.189, 7.312, 13.799], [7.8, 7.236, 9.962], [9.581, 2.63, 11.651], [5.884, 2.443, 5.273], [0.272, 1.632, 11.134], [0.564, 1.267, 5.188], [6.465, 9.919, 11.786], [8.22, 1.629, 8.073], [9.114, 5.857, 8.622], [3.077, 5.983, 9.928], [4.979, 0.571, 7.038], [3.121, 4.092, 7.456], [3.783, 9.916, 14.324], [0.794, 9.088, 9.839], [2.09, 9.314, 12.28], [8.508, 2.124, 5.033], [10.272, 8.152, 12.185], [9.2, 8.319, 5.65], [1.751, 8.351, 8.759], [8.0, 7.351, 5.044], [5.604, 0.838, 9.64], [5.835, 0.018, 8.291], [9.957, 6.629, 12.657], [1.862, 1.843, 8.55], [3.276, 1.653, 5.404], [4.444, 8.019, 8.702], [8.355, 1.998, 9.59], [3.39, 4.826, 8.854], [0.605, 3.64, 16.269], [2.655, 8.875, 13.763], [7.863, 4.408, 10.624], [1.861, 6.835, 9.279], [7.012, 6.582, 7.321], [8.736, 5.715, 10.175], [3.934, 6.487, 5.942], [3.223, 9.065, 8.906], [9.583, 1.3, 7.27], [5.411, 6.386, 5.248], [4.66, 1.943, 6.222], [0.157, 7.94, 5.001], [6.974, 6.236, 5.72], [10.328, 0.147, 11.59], [3.1, 2.036, 9.654], [8.116, 2.824, 10.947], [1.915, 0.639, 7.458], [9.534, 1.0, 5.666], [1.792, 3.168, 7.587], [2.84, 7.321, 5.083], [8.152, 7.243, 8.281], [7.395, 0.229, 7.885], [2.162, 9.77, 5.197], [4.149, 7.168, 7.384], [7.429, 4.682, 5.401], [3.195, 5.057, 6.168], [1.643, 8.293, 5.58], [4.323, 0.926, 11.811], [4.444, 6.984, 9.951], [9.048, 9.944, 5.399], [7.467, 2.858, 7.315], [9.947, 5.814, 11.226], [2.723, 5.49, 11.361], [5.884, 0.776, 11.241], [4.41, 3.12, 7.312], [1.981, 0.748, 5.813], [3.237, 2.111, 11.296], [0.561, 1.733, 9.524], [5.778, 8.909, 8.541], [1.722, 1.867, 11.81], [7.337, 3.072, 5.707], [9.196, 7.953, 7.253], [1.437, 8.235, 7.177], [0.663, 9.268, 11.47], [3.85, 3.173, 12.359], [0.619, 8.731, 20.317], [2.151, 0.527, 23.571], [0.399, 6.926, 23.996], [5.317, 3.284, 17.989], [2.154, 9.774, 21.987], [5.326, 8.473, 18.129], [5.652, 9.781, 21.984], [9.15, 0.528, 23.569], [5.652, 7.254, 22.184], [4.18, 4.726, 16.751], [5.651, 0.531, 23.568], [7.15, 5.74, 19.824], [8.254, 4.044, 15.392], [5.651, 2.004, 22.178], [1.659, 6.797, 15.281], [7.402, 8.368, 22.467], [7.402, 4.485, 23.941], [5.651, 5.78, 23.572], [0.403, 3.113, 22.469], [3.902, 4.485, 23.944], [2.18, 8.781, 18.211], [7.1, 7.143, 18.366], [9.414, 4.993, 16.702], [7.523, 8.987, 17.014], [1.789, 1.235, 19.123], [8.418, 6.656, 13.134], [1.823, 2.345, 14.358], [0.401, 4.483, 23.941], [9.152, 7.249, 22.175], [0.336, 3.861, 20.236], [7.404, 6.928, 23.994], [7.168, 8.343, 20.119], [7.402, 3.118, 22.467], [2.151, 7.246, 22.181], [3.288, 6.618, 16.701], [3.9, 8.366, 22.471], [2.142, 4.764, 19.956], [7.402, 9.736, 23.942], [0.4, 9.733, 23.938], [4.28, 0.491, 19.178], [2.151, 1.996, 22.18], [3.894, 8.648, 20.313], [5.38, 5.89, 18.011], [3.899, 6.926, 23.999], [8.891, 4.537, 19.881], [9.152, 1.999, 22.18], [5.277, 4.368, 15.159], [8.693, 3.74, 18.034], [3.405, 2.173, 18.549], [3.901, 3.117, 22.469], [3.65, 7.272, 18.658], [9.354, 6.343, 18.858], [2.229, 9.952, 19.854], [2.151, 5.777, 23.573], [5.651, 4.532, 21.986], [3.901, 1.676, 23.995], [3.903, 9.735, 23.944], [5.589, 4.481, 19.788], [7.4, 1.678, 23.993], [9.149, 9.777, 21.984], [0.272, 6.671, 16.702], [5.761, 9.723, 19.81], [9.152, 4.526, 21.983], [0.401, 1.675, 23.999], [2.724, 4.147, 18.163], [0.25, 7.816, 18.549], [3.996, 5.827, 20.095], [9.151, 5.779, 23.567], [7.299, 3.314, 20.363], [0.402, 8.363, 22.466], [2.154, 4.525, 21.988], [8.268, 10.166, 17.704], [5.59, 9.371, 15.773], [3.886, 5.25, 13.083], [5.711, 1.104, 15.529], [6.336, 8.002, 14.434], [6.817, 2.104, 11.637], [7.83, 6.296, 16.674], [3.103, 2.602, 16.356], [2.563, 4.673, 15.144], [4.045, 1.603, 14.198], [3.818, 3.202, 20.302], [7.256, 0.238, 18.771], [0.435, 6.093, 13.817], [9.538, 9.505, 18.254], [5.809, 5.943, 12.709], [6.978, 5.783, 14.611], [1.867, 3.273, 15.528], [6.707, 7.831, 12.242], [1.477, 8.722, 14.884], [7.134, 2.525, 16.597], [8.524, 0.816, 16.747], [1.693, 6.5, 19.193]]}, "structure_after_r2SCAN": {"cell_angstrom": [10.5, 10.5, 29.0], "elements": "O O O O Si O O Si O Si O Si O O O O O Si Si O O Si Si Si O Si O O O Si O O O Si Si O O O Si O Si O O Si O Si O O Si O O O O O Si O O O O O O Si O Si Si O O O Si O O Si O O Hf O O O O O Hf O Hf Hf O O O Hf Hf O Hf Hf O O Hf Hf O O O O O O O O O Hf O O Hf Hf O O O O O O O Hf O O O Hf Hf Hf O Hf Hf O O O Hf O O O Hf O O O Hf O Hf O Hf O P Sm Sm O O O O O O Sm O O O O O Sm P Sm O Sm O O", "tags": "1110101011001110101010100111111101010000011100000000000110011100111100011122121222121121222221111111221212212122121121211121112222122112211121221111111111111111111111", "positions_angstrom": [[2.784, 7.45, 13.924], [7.727, 7.224, 9.917], [9.564, 2.713, 11.619], [5.884, 2.443, 5.273], [0.209, 1.658, 11.107], [0.564, 1.267, 5.188], [6.447, 9.998, 11.724], [8.22, 1.629, 8.073], [9.127, 5.874, 8.616], [2.997, 5.976, 9.899], [4.979, 0.571, 7.038], [3.121, 4.092, 7.456], [3.302, 10.058, 14.28], [0.611, 9.043, 9.762], [1.798, 9.272, 12.186], [8.508, 2.124, 5.033], [9.905, 8.23, 12.089], [9.2, 8.319, 5.65], [1.67, 8.352, 8.756], [8.0, 7.351, 5.044], [5.593, 0.897, 9.605], [5.835, 0.018, 8.291], [9.629, 6.718, 12.626], [1.862, 1.843, 8.55], [3.276, 1.653, 5.404], [4.366, 8.034, 8.708], [8.353, 1.975, 9.595], [3.405, 4.834, 8.847], [0.029, 3.814, 16.317], [2.225, 8.974, 13.739], [7.784, 4.411, 10.534], [1.814, 6.825, 9.203], [7.012, 6.582, 7.321], [8.67, 5.72, 10.146], [3.934, 6.487, 5.942], [3.137, 9.067, 8.942], [9.583, 1.3, 7.27], [5.411, 6.386, 5.248], [4.66, 1.943, 6.222], [0.157, 7.94, 5.001], [6.974, 6.236, 5.72], [10.134, 0.198, 11.461], [3.082, 2.033, 9.641], [8.087, 2.851, 10.916], [1.915, 0.639, 7.458], [9.534, 1.0, 5.666], [1.792, 3.168, 7.587], [2.84, 7.321, 5.083], [8.152, 7.243, 8.281], [7.395, 0.229, 7.885], [2.162, 9.77, 5.197], [4.149, 7.168, 7.384], [7.429, 4.682, 5.401], [3.195, 5.057, 6.168], [1.643, 8.293, 5.58], [4.29, 0.968, 11.784], [4.357, 7.01, 9.98], [9.048, 9.944, 5.399], [7.467, 2.858, 7.315], [9.816, 5.84, 11.253], [2.453, 5.481, 11.266], [5.848, 0.853, 11.218], [4.41, 3.12, 7.312], [1.981, 0.748, 5.813], [3.174, 2.087, 11.271], [0.554, 1.782, 9.513], [5.706, 8.925, 8.587], [1.676, 1.73, 11.816], [7.337, 3.072, 5.707], [9.196, 7.953, 7.253], [1.437, 8.235, 7.177], [0.382, 9.273, 11.375], [3.645, 3.213, 12.321], [0.012, 8.935, 20.351], [1.508, 0.778, 23.602], [-0.245, 7.177, 24.026], [4.704, 3.499, 18.063], [1.511, 10.025, 22.018], [4.759, 8.681, 18.179], [5.009, 10.032, 22.015], [8.507, 0.78, 23.6], [5.008, 7.506, 22.215], [3.638, 4.937, 16.841], [5.008, 0.782, 23.599], [6.553, 5.974, 19.909], [7.828, 4.207, 15.445], [5.008, 2.256, 22.209], [1.153, 7.028, 15.369], [6.759, 8.619, 22.498], [6.759, 4.737, 23.972], [5.008, 6.032, 23.603], [-0.24, 3.365, 22.5], [3.259, 4.736, 23.975], [1.564, 9.014, 18.241], [6.52, 7.337, 18.434], [8.873, 5.188, 16.786], [7.048, 9.089, 17.1], [1.17, 1.474, 19.182], [8.058, 6.651, 12.986], [1.29, 2.74, 14.291], [-0.242, 4.735, 23.972], [8.509, 7.5, 22.206], [-0.275, 4.103, 20.28], [6.761, 7.179, 24.025], [6.557, 8.597, 20.168], [6.759, 3.369, 22.498], [1.508, 7.498, 22.212], [2.77, 6.877, 16.751], [3.257, 8.617, 22.502], [1.533, 4.983, 19.981], [6.758, 9.987, 23.973], [-0.243, 9.984, 23.969], [3.67, 0.711, 19.176], [1.508, 2.248, 22.211], [3.273, 8.897, 20.341], [4.798, 6.106, 18.098], [3.256, 7.178, 24.03], [8.279, 4.769, 19.932], [8.509, 2.251, 22.211], [4.75, 4.455, 15.271], [8.152, 3.937, 18.11], [2.786, 2.38, 18.584], [3.258, 3.368, 22.5], [3.05, 7.509, 18.719], [8.763, 6.57, 18.91], [1.6, 10.184, 19.89], [1.508, 6.028, 23.604], [5.008, 4.784, 22.017], [3.257, 1.928, 24.026], [3.259, 9.986, 23.975], [4.981, 4.713, 19.854], [6.757, 1.929, 24.024], [8.506, 10.028, 22.015], [-0.298, 6.898, 16.715], [5.152, 9.955, 19.824], [8.509, 4.778, 22.014], [-0.242, 1.926, 24.03], [2.145, 4.38, 18.175], [-0.342, 8.042, 18.586], [3.371, 6.066, 20.145], [8.508, 6.031, 23.598], [6.668, 3.546, 20.392], [-0.241, 8.614, 22.497], [1.51, 4.777, 22.019], [7.723, 10.346, 17.726], [5.123, 9.456, 15.729], [3.341, 5.298, 13.186], [5.188, 1.225, 15.569], [5.957, 8.134, 14.292], [6.779, 2.176, 11.617], [7.234, 6.433, 16.756], [2.455, 2.712, 16.4], [2.022, 4.904, 15.328], [3.512, 1.78, 14.237], [3.18, 3.44, 20.334], [6.647, 0.452, 18.71], [0.078, 6.253, 13.835], [8.995, 9.775, 18.352], [5.299, 5.972, 12.697], [6.525, 5.895, 14.574], [1.3, 3.497, 15.581], [6.31, 7.825, 12.018], [0.977, 8.907, 14.788], [6.572, 2.695, 16.675], [7.986, 0.925, 16.7], [1.091, 6.71, 19.195]]}, "notes_on_the_results": {"known_limit": "Where our DFT code holds a lanthanide's 4f shell in the core, it uses pslibrary's PAW files with an added f projector. That projector was set by agreement with VASP, so a repeat in VASP isn't wholly independent. "}, "run_times": ["melt and quench of 2 cells with the learned potential PET-MAD, 64 runs (166 atoms): 2,978 to 6,451 s each on 4 vCPUs (AMD EPYC, Intel Xeon).", "r²SCAN relaxation in our DFT code, 128 runs (166 atoms): 169 to 1,270 s each on 16 vCPUs (AMD EPYC, Intel Xeon).", "HSE06 single point in our DFT code, 3 runs (166 atoms): 434 to 578 s each on 16 vCPUs (AMD EPYC)."]}